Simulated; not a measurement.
{"property": "core-level binding energies and their shifts (XPS)", "surface": "AlN(0001), with three F for every four top Al atoms", "species": "HBr (hydrogen bromide), after a reaction on the surface. It is split into Br (bonded to the surface's Al) and H (bonded to the surface's F). Within the adsorbate 1 Br–H bond opened. Within the slab 5 Al–F bonds opened and 3 Al–F bonds formed.", "structure_from": "r²SCAN+rVV10 in our DFT code relaxed it, after a search with a learned potential. That search was for the whole adsorbate and met this product on the way, so other products may lie lower, and the barrier to it wasn't calculated. In that functional it lies at -1.37 eV from the clean slab and the free adsorbate.", "series": ["Core levels of the products of the adsorption of the hydrogen halides on AlN(0001), with three F for every four top Al atoms, changing the halogen", "Core levels of the products of the adsorption of HBr on F-ended (0001) faces of semiconductors, changing the compound", "Core levels of the products of the adsorption of HBr on AlN(0001), changing how the surface is ended"], "slab": "The slab was cut from the bulk crystal, with 4 bilayers, and H on three in four of the back's N atoms, which fills its bands. The lowest 2 bilayers and those H are held. The top's arrangement is the lowest in DFT of several that annealing with the learned potential PET-MAD-S proposed. Here its cell has 48 N, 48 Al, 10 H, 9 F and Br in all, on 1.00 nm², which makes 1.00 of the added species per nm². The slab is undoped, so the field of the crystal's spontaneous polarisation isn't screened by carriers. Its lowest empty level lies at its back, which narrows its gap and can take an adsorbate's electron. In the pattern that was calculated for this cell, two F in three lean into uneven bridges.", "definition": "A binding energy is the energy that takes one electron out of that atom's core shell, with the other electrons relaxed and the nuclei held, as in the main line of an X-ray photoelectron spectrum (XPS). It counts from the clean face's vacuum level, with the substrate's own lines held where they are on the clean face, as spectra are aligned in practice. A measured spectrum counts from the sample's Fermi level, and so lies several eV lower, so it's the distances between the lines here, the substrate's included, that compare with one. A shift is this line less the other, so that a positive one is a higher binding energy. Its initial-state part is the change in the depth of the shell's Kohn–Sham level without a hole, and its final-state part is the rest, which is negative where the hole is better screened. Satellites, multiplets and vibrations are left out.", "method": "Plane-wave PAW DFT in VASP 6.6.1, in r²SCAN, HSE06 and PBEsol, all on that one structure, with a cutoff of 450 eV, real-space projectors, Gaussian smearing of 0.05 eV, the Γ point, and the Coulomb kernel cut off across the vacuum. The PAW files are N_GW, Al_GW, H, F and Br_GW. Each energy is the difference of two self-consistent total energies, with and without the hole (ΔSCF). The hole is spherical and has no spin, and the rest of the core is frozen. The runs have no spin. The electron leaves the slab. Our own classical correction turns the thin slab, with a hole in every cell, into a thick solid with one hole. It treats the hole as a charge in a layered dielectric (after Komsa and Pasquarello, Phys. Rev. Lett. 110, 095505, 2013), whose permittivity is the slab's own answer to a field in r²SCAN. With a hole the bands' fillings are held, with few or no empty bands, so VASP's warnings of too few bands and of their order are expected. The energy is minimised until a step gains under 3 meV, or for at most 16 steps (twice, if those still gain over 30), in PBEsol from the ground state's orbitals, and then in each other functional from the last one's. That aims at the state which grows out of the ground state, though where the hole pulls an empty level down, electrons can drift into it. Charges are Bader's, from critic2, and count the hole's own. They're only a rough guide to a shift, since a hole makes its atom's basin swell, and the border between two atoms of one element moves easily. So a species' gain of Bader electrons overstates what the hole draws from the slab, most of all where its atom is bonded to the surface. A bond here is a distance within about 0.4 Å of the sum of two covalent radii.", "scale": "The calculation gives only differences, so each functional is made to match one measured line of each element, which no shift depends on: Br 3d5/2 at 77.36 eV in HBr gas (as given by Beach, 1985); Al 2p3/2 at 72.7 eV from the Fermi level in aluminium (as given by Preobrajenski et al., 2021), with HSE06 made to match r²SCAN on AlCl3 gas instead; F 1s at 694.31 eV in HF gas (as given by Beach, 1985); N 1s at 405.52 eV in NH3 gas (as given by Jana and Herbert, 2023). ", "known_errors": "Our lab check was on OH, water and small molecules on oxides, half of them on TiO₂. r²SCAN missed 14 measured shifts between two lines of one element in one sample by 0.30 eV on average, or 11% of their mean size (HSE06 by 0.31 eV and PBEsol by 0.29 eV), and by 1.1 at most, and had the right sign in 14 of the 14 of 0.2 eV or more. It missed 4 distances between lines of unlike elements by 0.34 eV on average, or 0.16% (HSE06 by 0.26 eV and PBEsol by 0.53 eV), and by 0.5 at most. That met our own marks. It had no case like this one, with such a species on this sort of substrate, so these values' errors may be larger. The scale of Al is set in a metallic crystal, and carries over to other materials less well. On such scales r²SCAN's binding energies of gases were off from measurements by -0.1 to +0.1 eV for Sn, -1.2 to -0.3 eV for Ti, -1.1 to -0.3 eV for Cr, +0.3 to +0.4 eV for Fe and +0.2 to +0.9 eV for Co (at most 0.3%), and no other element was tested. A distance between such a line and another element's has that error too, and shifts between like compounds should be surer. On the molecules by which we chose the PAW files, r²SCAN's shifts differed on average from those of all-electron PySCF, whose whole core relaxes, by 0.08 eV for Br (3%; 4 molecules; 0.01 eV in the final-state part alone), 0.15 eV for Al (6%; 6 molecules; 0.09 eV in the final-state part alone), 0.03 eV for F (3%; 8 molecules; 0.01 eV in the final-state part alone) and 0.04 eV for N (1%; 8 molecules; 0.02 eV in the final-state part alone). In tests on a few insulators and semiconductors, a line moved by 0.03 eV on average and 0.16 at most with the holes twice as far apart, at the same coverage (21 holes, in PBEsol); by 0.03 eV on average and 0.10 at most with a thicker slab (9 holes, in PBEsol); by 0.01 eV on average and 0.08 at most with a finer k-mesh (15 holes, in PBEsol); by 0.03 eV on average and 0.13 at most with a cutoff of 600 eV and exact projectors (9 holes, in r²SCAN). Between our thin slabs of one compound, the distance of the substrate's own lines from each other varies by up to about 0.4 eV (0.7 in SrTiO₃). No shift of a surface species from a free molecule was checked against measurements, and such a one also has the error of the face's vacuum level. The lines are for this coverage, and include the field of the species in the other cells. In three PBEsol tests outside metals, a quarter of the coverage moved a line by 0.14 to 0.37 eV, or 14 to 27% of the species' change to the vacuum level. A line also depends on its structure: bonds 0.02 Å shorter moved one molecule's Hf 4f by 0.22 eV.", "substrate": {"about": "Its own lines are of a hole on one atom near the clean slab's middle, which is only 5 Å under its outermost atoms, moved by their initial-state shifts to the mean of that element's atoms there.", "doubt": "This polar slab has a field of its own, which tilted the inner levels by about 0.38 eV a bilayer in a PBEsol test of one ending. That lowers the top's lines against the substrate's own by roughly 0.55 eV, which isn't taken out, and can be most of a shift.", "binding_energy_eV": {"Al 2p3/2": {"r²SCAN": 80.04, "HSE06": 80.06, "PBEsol": 79.88}, "N 1s": {"r²SCAN": 403.33, "HSE06": 403.48, "PBEsol": 403.47}}, "standard_deviation_of_those_atoms'_levels_in_r²SCAN_eV": {"Al": 0.25, "N": 0.09}, "electronic_permittivity_in_the_slab's_middle_in_r²SCAN": 4.3, "change_of_the_vacuum_level_from_the_clean_face's_in_r²SCAN_eV": 0.39}, "lines": [{"line": "Br 3d5/2", "atom": "Br1", "which_is": "Br, bonded to Al of the surface", "atoms_like_it_with_itself": 1, "bond_lengths_ang": {"surface Al": [2.38]}, "hydrogen_bonds": ["accepted from F, 1.84 Å from the H"], "height_over_the_clean_face's_outermost_heavy_atom_ang": 0.6, "binding_energy_eV": {"r²SCAN": 75.86, "HSE06": 75.88, "PBEsol": 75.86}, "shifts": [{"from": "free HBr's Br bonded to H", "eV": {"r²SCAN": -1.5, "HSE06": -1.48, "PBEsol": -1.5}, "initial-state_part_in_r²SCAN_eV": 0.6, "final-state_part_in_r²SCAN_eV": -2.1}], "in_r²SCAN": {"bader_charge_without_and_with_the_hole_e": [-0.64, 0.09], "species'_gain_of_bader_electrons_with_the_hole": 0.26, "correction_for_the_hole's_images_already_included_eV": 3.33}}, {"line": "Al 2p3/2", "atom": "Al2", "which_is": "surface Al bonded to 3 N, and to Br of the species", "atoms_like_it_with_itself": 1, "bond_lengths_ang": {"N": [1.89, 1.9, 1.91], "species Br": [2.38]}, "height_over_the_clean_face's_outermost_heavy_atom_ang": -1.7, "binding_energy_eV": {"r²SCAN": 80.31, "HSE06": 80.32, "PBEsol": 80.12}, "shifts": [{"from": "the substrate's own line", "eV": {"r²SCAN": 0.26, "HSE06": 0.26, "PBEsol": 0.24}, "initial-state_part_in_r²SCAN_eV": 0.2, "final-state_part_in_r²SCAN_eV": 0.06}], "in_r²SCAN": {"bader_charge_without_and_with_the_hole_e": [2.38, 2.53], "correction_for_the_hole's_images_already_included_eV": 3.05}}, {"line": "F 1s", "atom": "F3", "which_is": "surface F bonded to H and Al", "atoms_like_it_with_itself": 1, "bond_lengths_ang": {"H": [1.05], "Al": [1.82]}, "hydrogen_bonds": ["donated to Br, 1.84 Å from the H"], "height_over_the_clean_face's_outermost_heavy_atom_ang": 0.0, "binding_energy_eV": {"r²SCAN": 693.67, "HSE06": 693.61, "PBEsol": 693.52}, "in_r²SCAN": {"bader_charge_without_and_with_the_hole_e": [-0.81, -0.04], "correction_for_the_hole's_images_already_included_eV": 3.25}}, {"line": "F 1s", "atom": "F4", "which_is": "surface F bonded to Al", "atoms_like_it_with_itself": 3, "bond_lengths_ang": {"Al": [1.66]}, "height_over_the_clean_face's_outermost_heavy_atom_ang": -0.1, "binding_energy_eV": {"r²SCAN": 690.46, "HSE06": 690.41, "PBEsol": 690.43}, "in_r²SCAN": {"bader_charge_without_and_with_the_hole_e": [-0.86, -0.01], "range_of_the_like_atoms'_initial-state_shifts_from_this_one_eV": [-0.14, 0.02], "correction_for_the_hole's_images_already_included_eV": 3.19}}, {"line": "Al 2p3/2", "atom": "Al5", "which_is": "surface Al bonded to F and 3 N", "atoms_like_it_with_itself": 2, "bond_lengths_ang": {"F": [1.66], "N": [1.89, 1.89, 1.92]}, "height_over_the_clean_face's_outermost_heavy_atom_ang": -1.7, "binding_energy_eV": {"r²SCAN": 79.78, "HSE06": 79.79, "PBEsol": 79.61}, "shifts": [{"from": "the substrate's own line", "eV": {"r²SCAN": -0.26, "HSE06": -0.27, "PBEsol": -0.27}, "initial-state_part_in_r²SCAN_eV": -0.68, "final-state_part_in_r²SCAN_eV": 0.42}], "in_r²SCAN": {"bader_charge_without_and_with_the_hole_e": [2.43, 2.78], "correction_for_the_hole's_images_already_included_eV": 3.0}}, {"line": "Al 2p3/2", "atom": "Al6", "which_is": "surface Al bonded to 3 N and F", "atoms_like_it_with_itself": 2, "bond_lengths_ang": {"N": [1.87, 1.88, 1.94], "F": [1.94]}, "height_over_the_clean_face's_outermost_heavy_atom_ang": -1.8, "binding_energy_eV": {"r²SCAN": 81.0, "HSE06": 81.05, "PBEsol": 80.79}, "shifts": [{"from": "the substrate's own line", "eV": {"r²SCAN": 0.96, "HSE06": 0.99, "PBEsol": 0.91}, "initial-state_part_in_r²SCAN_eV": 0.68, "final-state_part_in_r²SCAN_eV": 0.28}], "in_r²SCAN": {"bader_charge_without_and_with_the_hole_e": [2.42, 2.66], "range_of_the_like_atoms'_initial-state_shifts_from_this_one_eV": [0.0, 0.07], "correction_for_the_hole's_images_already_included_eV": 2.96}}], "agreement_of_the_functionals": {"shifts_whose_sign_they_agree_on": 4, "shifts_whose_sign_they_disagree_on": 0, "their_mean_span": "0.03 eV, or 5% of the shifts' mean size"}, "clean_face's_top_atoms'_binding_energies_in_r²SCAN_eV": ["F bonded to Al, 0.0 Å deep: 690.78", "Al bonded to 3 N and 2 F, 1.7 Å deep: 81.33", "F bonded to 2 Al, 0.5 Å deep: 692.13", "Al bonded to F and 3 N, 1.7 Å deep: 80.08", "Al bonded to F and 3 N, 1.8 Å deep: 80.69"], "structure": {"about": "In Å, with z along the outward normal. The atoms with lines are numbered, and the rest of the species and the slab's nearest atoms follow.", "cell_ang": [[10.752, 0.0, 0.0], [-5.376, 9.311, 0.0], [0.0, 0.0, 22.0]], "atoms": ["Br1 0.00 0.00 0.00", "Al2 0.12 -0.29 -2.36", "F3 -2.62 0.99 -0.63", "F4 5.32 -0.53 -0.79", "Al5 2.81 1.25 -2.37", "Al6 2.57 4.33 -2.43", "H -1.72 0.60 -0.24", "Al 5.48 -0.27 -2.42", "F 2.78 1.51 -0.73", "Al -2.59 1.28 -2.42", "N 1.84 2.73 -3.06", "N 1.83 5.96 -2.99", "N 4.59 1.28 -3.00", "N -0.79 -1.83 -2.97", "N 1.94 -0.39 -2.88", "N -0.77 1.30 -2.94", "N 4.45 4.38 -2.89", "F 1.11 4.17 -1.17", "F -1.51 3.31 -1.13", "N 4.62 -1.78 -3.13", "N -3.47 -0.27 -3.00", "Al 0.06 2.96 -2.32", "F 2.74 7.34 -0.72", "Al 1.87 2.78 -4.91", "Al 1.88 5.93 -4.88", "F 3.90 -3.18 -1.22", "Al 1.90 -0.32 -4.83", "Al 5.37 -3.35 -2.47", "N 2.77 4.37 -5.49", "Al 4.58 1.27 -4.88"]}, "run_times": ["the ground state of a slab in VASP, in PBEsol and then r²SCAN and then HSE06, with its answer to a field (116 atoms): 682 s on 16 vCPUs (AMD EPYC).", "a core hole of a slab in VASP, in PBEsol and then r²SCAN and then HSE06, 6 runs (116 atoms): 357 to 442 s each on 16 vCPUs (AMD EPYC, Intel Xeon)."]}